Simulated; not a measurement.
{"title": "The residual resistivity of RuAl (CsCl type) with Ge on sites of Al, 6.1 for each 100 of all its sites, which is 12% of its Al sites", "composition, at.%": {"Ru": 50.0, "Al": 43.9, "Ge": 6.1}, "the perfect crystal": "RuAl (CsCl type), Pm-3m (221)", "series": ["The residual resistivity of RuAl (CsCl type) with Ge on sites of Al", "The residual resistivity of RuAl (CsCl type) with defects, about 6 for each 100 of all the crystal's sites", "The residual resistivity of aluminides with Ge on sites of Al, about 6 for each 100 of all the crystal's sites"], "method": "The Kubo–Greenwood formula, summed by our own script on the levels and velocities of plane-wave PAW DFT in VASP 6.6.1, in r²SCAN, PBEsol and LDA, all on structures that PBEsol relaxed at 400 eV on 2×2×2 k-points. Each method has one self-consistent run on each cell, on 8 other inequivalent k-points, at 400 eV, with a Gaussian smearing of 0.1 eV and the PBE PAW datasets Al, Ge and Ru. The runs have no spin, and no moments were tried. A periodic cell conducts perfectly by itself, so each one's conductivity, as a mean over directions, was summed with an added scattering rate η of 0.1 to 0.5 eV (a Lorentzian's half width), and fitted to 1/(ρ + aη) + cη. The result is the cells' mean ρ, and the extrapolation is our own. The atoms are at rest, so it leaves out phonons, as well as grain boundaries, surfaces, spin–orbit coupling and localisation beyond the cell.", "structures found by": "Three supercells of different shapes each had 106 Ru and 106 Al sites. In each, 13 random Al atoms were replaced by Ge. Each cell was shaken and relaxed on the learned potential PET-MAD, and PBEsol then relaxed its atoms and its cell. The disorder is frozen in, and wasn't annealed. We didn't calculate whether the crystal would hold so much, or would hold it in this form, so a real film may instead have other defects, clusters or a second phase.", "our tests": "We compared about 680 of our results with about 3 defects for each 100 sites, in PBEsol, with the dilute limit by another method and program, which they needn't match exactly. In hosts with ample carriers, about 530 defects with no spin gave a median of 0.99 times that limit, with four fifths between 0.78 and 1.22 times, and all between 0.3 and 2.5. Another 70 weak scatterers, whose limit is under 5 µΩ·cm, gave 0.8 to 2.3 times, and 34 that were run with spin 0.2 to 1.9. In semimetals and other hosts with few carriers, 46 gave 0.1 to 3.3 times. That leaves out the cases that we call unresolved and ten whose guests lay in another place, and no larger amount was compared. The functionals share these errors, so their spread is no bound on them.", "lab check": "This method narrowly passed its lab check on crystals. r²SCAN (or PBEsol, for three with moments) was off by a factor of 1.32 on average, where our limit for passing is 1.35, against the measured residual resistivities of 21 crystals with 2 to 26% of vacancies or solutes. It gave 0.6 to 1.3 times the measured value, but 3.5 times for one nitride whose perfect crystal is unstable. It put in the right order all ten pairs that differ only in amount, and whose measured values differ by over 20%. None had interstitials or exchanged atoms, and none was of NiAl, TiN, Ru, Mo, Rh or Ir.", "doubts": ["Some of these results are doubtful; see the notes after them."], "results": {"r²SCAN": {"the same for the perfect crystal, which should give zero, µΩ·cm": 0.2, "states at the Fermi level, per eV and atom": 0.7, "the perfect crystal's states there": 0.78}}, "the methods' range, as % of their mean": 8, "the resistivity over the number of defects for each 100 of all the sites, µΩ·cm": {"r²SCAN": 0.41}, "the first cell": {"vectors, Å": [[-0.004, -11.908, 5.957], [2.973, -5.956, -11.92], [14.891, 2.984, 2.983]], "atoms, Å": [["Al", 4.47, -10.38, -7.45], ["Al", 4.5, -16.34, -4.47], ["Al", 4.42, -13.4, -4.43], ["Al", 4.46, -13.4, -1.49], ["Al", 4.46, -10.42, -4.47], ["Al", 4.46, -10.42, -1.49], ["Al", 4.5, -10.45, 1.49], ["Al", 4.46, -10.42, 4.47], ["Al", 4.46, -7.44, -7.41], ["Al", 4.46, -7.44, -4.47], ["Al", 4.46, -7.44, -1.52], ["Al", 4.46, -7.44, 4.47], ["Al", 4.47, -4.46, -7.45], ["Al", 4.43, -4.46, -4.47], ["Al", 4.47, -4.46, -1.53], ["Al", 7.44, -10.42, -7.41], ["Al", 4.42, -13.39, 1.49], ["Al", 4.47, -1.49, -1.49], ["Al", 4.51, -1.45, 1.49], ["Al", 7.43, -16.41, -4.47], ["Al", 7.44, -13.4, -1.49], ["Al", 7.44, -10.38, -4.47], ["Al", 7.4, -10.42, -1.49], ["Al", 7.44, -10.38, 1.49], ["Al", 7.4, -10.45, 4.47], ["Al", 7.44, -7.44, -7.45], ["Al", 7.44, -7.48, -4.47], ["Al", 7.44, -7.44, -1.49], ["Al", 7.48, -7.44, 1.45], ["Al", 10.46, -13.39, -4.43], ["Al", 7.44, -4.47, -7.49], ["Al", 7.44, -4.46, -1.45], ["Al", 7.48, -4.46, 1.49], ["Al", 10.41, -10.39, -7.45], ["Al", 7.41, -1.49, -1.45], ["Al", 7.45, -1.49, 1.48], ["Al", 10.42, -7.44, -7.45], ["Al", 7.45, -10.42, 7.44], ["Al", 10.41, -13.44, -1.49], ["Al", 10.42, -10.42, -4.51], ["Al", 10.41, -10.42, 1.49], ["Al", 10.42, -7.44, -4.47], ["Al", 10.42, -7.4, -1.49], ["Al", 10.42, -7.44, 1.49], ["Al", 10.46, -7.4, 4.47], ["Al", 13.39, -13.39, -4.47], ["Al", 10.41, -4.46, -7.44], ["Al", 10.46, -4.46, -4.47], ["Al", 10.42, -4.5, -1.49], ["Al", 10.42, -4.46, 1.49], ["Al", 10.42, -4.46, 4.47], ["Al", 10.46, -1.48, -4.51], ["Al", 10.42, -1.48, 1.53], ["Al", 13.4, -7.44, -7.45], ["Al", 10.43, 1.49, 1.53], ["Al", 13.35, -13.39, -1.49], ["Al", 13.39, -10.42, -4.47], ["Al", 13.44, -10.42, -1.49], ["Al", 13.39, -10.42, 1.49], ["Al", 13.44, -10.41, 4.47], ["Al", 13.4, -7.44, -4.47], ["Al", 13.4, -7.44, -1.49], ["Al", 13.39, -7.44, 1.49], ["Al", 13.36, -7.44, 4.47], ["Al", 13.4, -7.44, 7.41], ["Al", 13.4, -4.46, -7.45], ["Al", 13.4, -4.46, -4.47], ["Al", 13.39, -4.46, -1.49], ["Al", 13.4, -4.46, 1.49], ["Al", 13.41, -4.46, 4.47], ["Al", 16.34, -10.42, -4.47], ["Al", 13.39, -1.48, -4.47], ["Al", 13.44, -1.48, -1.49], ["Al", 13.4, -1.48, 1.49], ["Al", 13.41, -1.48, 4.47], ["Al", 13.4, 1.5, 1.49], ["Al", 16.34, -4.5, -7.45], ["Al", 16.38, -10.38, -1.49], ["Al", 16.37, -10.41, 1.49], ["Al", 1.48, -13.43, 1.49], ["Al", 16.38, -7.44, -4.47], ["Al", 16.38, -7.44, -1.49], ["Al", 1.48, -10.42, -1.53], ["Al", 1.49, -10.46, 4.51], ["Al", 16.38, -4.46, -4.47], ["Al", 16.37, -4.46, -1.49], ["Al", 1.49, -7.44, -1.48], ["Al", 1.45, -7.4, 1.45], ["Al", 16.38, -1.49, -4.43], ["Al", 1.48, -4.46, -4.47], ["Al", 1.49, -4.47, -1.48], ["Al", 1.45, -4.51, 1.49], ["Al", 1.49, -1.48, -1.53], ["Ge", 4.46, -7.49, 1.5], ["Ge", 4.46, -4.42, 1.5], ["Ge", 7.44, -13.39, -4.47], ["Ge", 7.44, -7.44, 4.47], ["Ge", 7.44, -4.51, -4.47], ["Ge", 7.45, -13.34, 1.49], ["Ge", 10.42, -10.42, -1.49], ["Ge", 10.42, -10.37, 4.47], ["Ge", 10.42, -1.54, -1.5], ["Ge", 16.38, -13.39, -1.49], ["Ge", 1.48, -10.42, 1.49], ["Ge", 4.46, -13.4, -7.45], ["Ge", 4.46, -7.45, -10.43], ["Ru", 2.99, -11.93, -8.91], ["Ru", 17.86, -2.97, -8.9], ["Ru", 2.97, -14.89, -5.97], ["Ru", 2.95, -14.91, -2.99], ["Ru", 2.99, -11.92, -5.99], ["Ru", 2.98, -11.91, -2.97], ["Ru", 2.95, -11.89, 0.0], ["Ru", 2.96, -11.88, 2.97], ["Ru", 2.99, -8.91, -8.95], ["Ru", 2.97, -8.94, -5.96], ["Ru", 2.97, -8.93, -2.98], ["Ru", 2.97, -8.93, 0.03], ["Ru", 2.95, -8.92, 2.97], ["Ru", 2.98, -5.95, -8.97], ["Ru", 2.97, -5.96, -5.96], ["Ru", 2.97, -5.96, -2.98], ["Ru", 3.02, -5.95, 0.03], ["Ru", 3.0, -5.96, 2.96], ["Ru", 2.98, -2.97, -5.97], ["Ru", 2.98, -2.98, -2.97], ["Ru", 2.97, -2.98, 0.03], ["Ru", 2.96, -0.02, 0.01], ["Ru", 5.95, -14.86, -5.96], ["Ru", 5.97, -14.87, -2.99], ["Ru", 5.94, -11.93, -5.96], ["Ru", 5.97, -11.92, -3.0], ["Ru", 5.96, -11.92, 0.01], ["Ru", 5.96, -11.92, 2.97], ["Ru", 5.95, -8.93, -8.97], ["Ru", 5.95, -8.93, -5.96], ["Ru", 5.95, -8.93, -2.98], ["Ru", 5.93, -8.91, 0.01], ["Ru", 5.96, -8.9, 2.99], ["Ru", 5.96, -8.9, 5.97], ["Ru", 5.92, -5.98, -8.94], ["Ru", 5.97, -5.94, -5.95], ["Ru", 5.97, -5.94, -2.99], ["Ru", 5.91, -5.95, 0.04], ["Ru", 5.94, -5.96, 2.96], ["Ru", 5.98, -2.98, -5.93], ["Ru", 5.99, -2.97, -3.02], ["Ru", 5.94, -3.0, 0.01], ["Ru", 5.94, -2.99, 2.97], ["Ru", 5.95, 0.01, 0.0], ["Ru", 8.91, -14.87, -3.0], ["Ru", 8.93, -11.94, -5.95], ["Ru", 8.93, -11.9, -2.98], ["Ru", 8.93, -11.9, -0.01], ["Ru", 8.95, -11.93, 3.0], ["Ru", 8.93, -8.92, -5.96], ["Ru", 8.95, -8.94, -2.96], ["Ru", 8.95, -8.95, -0.02], ["Ru", 8.92, -8.93, 3.01], ["Ru", 8.92, -8.93, 5.93], ["Ru", 8.94, -5.95, -8.93], ["Ru", 8.92, -5.94, -5.95], ["Ru", 8.91, -5.94, -2.99], ["Ru", 8.93, -5.95, 0.0], ["Ru", 8.91, -5.97, 3.0], ["Ru", 8.89, -2.98, -5.92], ["Ru", 8.91, -2.96, -3.0], ["Ru", 8.95, -2.96, -0.01], ["Ru", 8.93, -2.97, 2.98], ["Ru", 8.98, 0.01, -0.03], ["Ru", 11.91, -14.89, -2.98], ["Ru", 11.89, -11.92, -5.98], ["Ru", 11.89, -11.88, -2.96], ["Ru", 11.9, -11.88, -0.02], ["Ru", 11.87, -11.9, 3.02], ["Ru", 11.91, -8.93, -5.96], ["Ru", 11.89, -8.94, -2.96], ["Ru", 11.9, -8.94, -0.01], ["Ru", 11.9, -8.95, 2.98], ["Ru", 11.9, -8.95, 5.96], ["Ru", 11.9, -5.95, -8.94], ["Ru", 11.91, -5.95, -5.96], ["Ru", 11.92, -5.95, -2.98], ["Ru", 11.91, -5.95, 0.01], ["Ru", 11.91, -5.94, 2.97], ["Ru", 11.91, -5.94, 5.97], ["Ru", 11.92, -2.98, -5.96], ["Ru", 11.9, -2.96, -2.96], ["Ru", 11.9, -2.96, -0.01], ["Ru", 11.92, -2.98, 2.98], ["Ru", 11.88, 0.01, -0.03], ["Ru", 11.92, 0.0, 2.97], ["Ru", 14.9, -14.86, -2.97], ["Ru", 14.9, -11.93, -2.97], ["Ru", 14.9, -11.92, -0.01], ["Ru", 14.88, -11.9, 2.97], ["Ru", 14.89, -8.93, -5.96], ["Ru", 14.88, -8.92, -2.98], ["Ru", 14.88, -8.93, 0.01], ["Ru", 14.9, -8.91, 2.99], ["Ru", 14.9, -8.91, 5.94], ["Ru", 14.88, -5.96, -5.95], ["Ru", 14.89, -5.95, -2.98], ["Ru", 14.88, -5.94, 0.0], ["Ru", 14.9, -5.97, 3.0], ["Ru", 14.93, -5.95, 5.96], ["Ru", 14.9, -2.95, -5.97], ["Ru", 14.88, -2.98, -2.98], ["Ru", 14.89, -2.98, 0.01], ["Ru", 14.88, -2.97, 2.97], ["Ru", 14.88, 0.0, 0.01], ["Ru", 14.91, 0.03, 2.99]]}, "notes_on_the_results": {"doubts": ["In PBEsol and LDA a higher range of η moves the value by over 20%.", "The perfect crystal should give zero, but gives 0.24 µΩ·cm in PBEsol and 0.24 µΩ·cm in LDA, as the fit can take low transitions between a crystal's own bands for scattering. This value may be too high by about as much."]}, "run_times": ["relaxations with the learned potential PET-MAD, and not DFT, 4 runs (212 atoms): 23 to 30 s each on 4 vCPUs (AMD EPYC).", "PBEsol relaxation, in VASP, 4 runs (212 atoms): 563 to 1,266 s each on 32 vCPUs (AMD EPYC, Intel Xeon).", "r²SCAN single point with optical matrix elements, in VASP, 6 runs (212 atoms): 1,900 to 4,998 s each on 32 vCPUs (AMD EPYC, Intel Xeon).", "PBEsol single point with optical matrix elements, in VASP, 6 runs (212 atoms): 965 to 2,095 s each on 32 vCPUs (AMD EPYC, Intel Xeon).", "LDA single point with optical matrix elements, in VASP, 6 runs (212 atoms): 1,490 to 2,773 s each on 32 vCPUs (AMD EPYC, Intel Xeon)."]}